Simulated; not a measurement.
{"formula": "LaIn3", "space_group": "Pm-3m", "property": "sound speeds, the Debye temperature, and rough estimates of the thermal conductivity", "method": {"name": "Christoffel's equation for sound, starting from the crystal as relaxed in optB86b-vdW", "program": "VASP 6.6.1", "run_in": "optB86b-vdW", "by_quantity": ["Debye temperature, longitudinal speed of sound, transverse speed of sound: optB86b-vdW, from the elastic constants"], "in_general": "The elastic constants, from strained cells in the ground state's own method, give the speeds and the Debye temperature. Cahill's model gives the conductivity of a glass, and Slack's formula a rough one for the crystal, with no scattering calculated and the anharmonicity guessed from Poisson's ratio. In our test on 51 measured crystals, with r²SCAN's elastic constants, Slack's was typically off by a factor of 2.6, either way. The ground state's own program gives the stresses. Our own scripts fit the elastic constants to them, and apply the published formulas."}, "values": {"longitudinal_sound_speed_of_a_polycrystal_in_km/s": 3.54, "shear_sound_speed_of_a_polycrystal_in_km/s": 1.97, "Debye_mean_of_the_sound_speeds_in_km/s": 2.19, "highest_sound_speed_in_any_direction_in_km/s": 3.61, "lowest_sound_speed_in_any_direction_in_km/s": 1.83, "acoustic_impedance_of_a_polycrystal_in_MRayl": 26.6, "Debye_temperature_from_the_elastic_constants_in_K": 219, "least_lattice_thermal_conductivity_at_300_K_by_Cahill's_model_in_W/(m_K)": 0.45, "lattice_thermal_conductivity_at_300_K_by_Slack's_formula_in_W/(m_K)": null}, "structure": {"cell": {"a": 4.746}, "sites": [["La", "1a", 0, 0, 0], ["In", "3c", 0, 0.5, 0.5]], "relaxed_in": "optB86b-vdW", "starting_structure": "a calculated one from the Materials Project"}, "notes_on_the_results": {"notes": ["Sound, from the elastic constants by VASP's optB86b-vdW: in a polycrystal 3.54 km/s lengthwise and 1.97 in shear, from a bulk modulus of 55.1 GPa, a shear modulus of 29.2 GPa and a density of 7.51 g/cm³. Its acoustic impedance is 26.6 MRayl.", "The three waves' speeds in km/s are 3.44, 2.07 and 2.07 along a. Over all directions they range from 1.83 to 3.61.", "Debye temperature: 219 K, from a mean speed of 2.19 km/s, which is over the single crystal's directions and weights the slowest waves most.", "Cahill's model gives 0.45 W/(m K) at 300 K for the conductivity that its lattice would have as a glass, which is roughly the least that it could have.", "In optB86b-vdW it is a metal, whose electrons carry and scatter heat, so Slack's estimate is left out."]}, "run_times": {"this_calculation": ["The learned potential PET-OMat, finite-difference Hessian to precondition DFT's relaxation, 2 runs (4 atoms): 1 s each on 4 vCPUs (Intel Xeon).", "VASP, optB86b-vdW relaxation in a fixed cell for the elastic constants, 2 runs (4 atoms, 16×16×16 k-mesh, 1 step): 4.6 to 5.7 min each on 16 vCPUs (AMD EPYC).", "Together these used 2.8 vCPU-hours."]}}